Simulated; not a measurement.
{"formula": "SrPd5P3", "space_group": "Cmcm", "property": "orbital make-up of the electronic states", "method": {"name": "r²SCAN, with Löwdin's projections of the states", "program": "our DFT code", "known_error": "In our tests on 61 crystals, our DFT code and VASP agreed within 0.05 eV on a centre and 1 point on a share nine times in ten, but another choice of orbitals often changes a share by 10 to 60% of itself, and typically moves a centre by 0.1 eV, or by 0.3 for an early metal's d and 0.7 for a metal's p."}, "notes": ["Our DFT code projects the states on free atoms' orbitals, made orthogonal by Löwdin's method, and our own script averages over energy, so counts and shares are approximate.", "A shell's centre is the mean energy of the middle 80% of its filled states, over all its element's atoms, and its marks are the means around their 10% and 90% points. Its count includes its share of the bonds, so a formally empty shell has one too.", "Energies are from the Fermi level, and states are counted down to −12 eV, or −17 for P 3p. A shell may have gaps between its marks, so its centre is a mean and needn't be a level. Weight in a distant band can pull a mark far out, and the centre too.", "Densities of states are of both spins, and are converged to about 5%, except beside narrow peaks and in dips. Those at the Fermi level are averaged over about 0.1 eV, so beside a steep edge they take in its tail.", "The rest of the states lies in shells that aren't named, such as most elements' outer s, or in no orbital, as between the atoms. Most metals' empty p shells aren't projected on, so their neighbours' counts and shares take in part of that weight.", "The empty d shell of Sr is projected on for the shares, and not for the counts.", "The d shell of Sr is wide enough to take in part of the neighbours' states, so its weight at the Fermi level can be too high."], "values": {"filled_shells": {"Pd 4d": {"electrons_per_atom": 9.2, "centre_eV": -3.69, "lower_mark_eV": -6.0, "upper_mark_eV": -1.7}, "P 3p": {"electrons_per_atom": 3.7, "centre_eV": -4.44, "lower_mark_eV": -6.8, "upper_mark_eV": -0.8}}, "states_at_the_fermi_level_per_eV_per_atom": 0.35, "mean_states_per_eV_per_atom_in_ranges_from_the_fermi_level": {"−1.5 to 0 eV": 0.43, "−0.3 to 0 eV": 0.41, "0 to 0.3 eV": 0.41, "0 to 1.5 eV": 0.37}, "shares_at_the_fermi_level_percent": {"Pd 4d": 44, "P 3p": 39, "Sr 4d": 7, "the rest": 10}, "states_at_the_fermi_level_per_eV_per_atom_of_its_element": {"Sr 4d": 0.21, "Pd 4d": 0.27, "P 3p": 0.4}}, "structure": {"cell": {"a": 3.837, "b": 12.606, "c": 12.653}, "sites": [["Sr", "4c", 0, 0.1484, 0.25], ["Pd", "4a", 0, 0, 0], ["Pd", "8f", 0, 0.2119, 0.5783], ["Pd", "8f", 0, 0.4411, 0.1454], ["P", "4c", 0, 0.8732, 0.25], ["P", "8f", 0, 0.3879, 0.542]], "relaxed_in": "r²SCAN", "starting_structure": "a calculated one from the Alexandria database"}, "ground_state": {"method": "r²SCAN", "program": "our DFT code", "energy_above_hull_meV_per_atom": 25, "magnetic_order": "none"}, "notes_on_the_results": {"notes": ["Within 1.5 eV of the Fermi level the density of states, per eV and atom and averaged over about 0.1 eV, is highest (0.59) at the lower end of that range. Within 1.5 eV of the Fermi level it is lowest (0.30) at +1.35 eV."]}, "run_times": {"this_property": ["Our DFT code, r²SCAN single point with density of states, 2 runs (18 atoms, 300 k-points, 1,944-point k-mesh for the density of states): 2.7 to 2.8 min each on 16 vCPUs (Intel Xeon).", "Of these, the runs added for the analysis of the shells (methods run: r²SCAN) used 44 vCPU-minutes.", "Of these, the runs added for the analysis of the Fermi level (methods run: r²SCAN) used 43 vCPU-minutes.", "A calculation may also rest on runs that weren't added for it."]}}